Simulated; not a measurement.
{"formula": "MoBr3", "space_group": "Pmmn", "property": "relaxed structure and ground state", "method": {"name": "r²SCAN", "program": "dft", "in_general": "The crystal is relaxed with density functional theory in a plane-wave PAW code, using r²SCAN, a meta-GGA functional, with spin. DFT starts from a learned potential's guess (PET-MAD or PET-OMat) where that lies near the starting structure, and from the starting structure too where the guess goes far. A few collinear magnetic orders are tried wherever a moment survives, and the relaxation keeps the starting symmetry unless such an order lowers it. All this is at 0 K, for perfectly ordered crystals, without zero-point energy, spin–orbit coupling, a Hubbard U or long-range dispersion forces."}, "values": {"volume_Å3_per_atom": 31.34, "density_g_per_cm3": 4.45, "formation_energy_eV_per_atom": -0.802, "cohesive_energy_eV_per_atom": 3.21, "band_gap_eV": 2.06, "least_direct_gap_eV": 2.06, "magnetic_order": "antiferromagnetic", "net_spin_moment_μB_per_formula_unit": 0.0, "largest_atomic_spin_moment_μB": 1.92}, "structure": {"origin_choice": 2, "cell": {"a": 6.191, "b": 11.838, "c": 6.842}, "sites": [["Mo", "4f", 0.0135, 0.25, 0.2462], ["Br", "2a", 0.25, 0.25, 0.9354], ["Br", "2b", 0.25, 0.75, 0.4552], ["Br", "4e", 0.25, 0.0944, 0.4017], ["Br", "4e", 0.25, 0.6006, 0.903]], "relaxed_in": "r²SCAN", "starting_structure": "a measured one from the Crystallography Open Database", "before_relaxation": {"space_group": "Pmmn", "origin_choice": 2, "cell": {"a": 6.077, "b": 11.442, "c": 6.605}, "sites": [["Mo", "4f", 0.0135, 0.25, 0.2461], ["Br", "2a", 0.25, 0.25, 0.9273], ["Br", "2b", 0.25, 0.75, 0.4427], ["Br", "4e", 0.25, 0.0896, 0.4069], ["Br", "4e", 0.25, 0.5955, 0.9082]]}}, "measured": ["Measured at 298 K: a = 6.077 Å, b = 11.442 Å and c = 6.605 Å (Merlino et al., Chemistry of Materials, 2004; COD 4000455). The relaxed volume is 9.2% larger. In the measured cell, the relaxed fractional coordinates put every atom within 0.09 Å of its measured place."], "notes_on_the_results": {"notes": ["Relaxed MoBr₃: space group Pmmn, 16 atoms in the primitive cell, 31.34 Å³ per atom, 4.45 g/cm³", "Neighbours: Mo has 6 Br (3 at 2.58 and 3 at 2.61 Å) and 2 Mo at 2.93 and 3.26 Å [MoBr₆ octahedron, angles 85 to 92°]. Br1 has 2 Mo at 2.58 Å (69° apart). Br2 has 2 Mo at 2.61 Å (77° apart). Br3 has 2 Mo at 2.58 Å (69° apart). Br4 has 2 Mo at 2.61 Å (77° apart).", "The strongest bonds, judged by their lengths, form chains, and the shortest contact between those is Br–Br at 4.05 Å.", "DFT ends in this structure both from the starting structure and from a learned potential's guess.", "Formation energy: −0.802 eV per atom, from bcc Mo (space group Im-3m) and solid Br₂ (space group Cmce).", "Magnetism: antiferromagnetic, with no net moment. Spins are opposed in all of the Mo–Mo pairs at 2.93 Å and in all at 3.26 Å. The moments within atomic spheres, whose radii are about 0.4 of each atom's shortest bond and so grow with it, are Mo ±1.92 μB.", "This is the lowest state found from 18 collinear starts. On the structure relaxed from parallel spins, rougher runs with fewer k-points give the states these energies in meV per Mo, by the share of Mo–Mo pairs that are opposed: this order (all at 2.77 Å, none at 6.81 Å and all at 6.86 Å), −113; all at 2.77 Å, half at 6.81 Å and all at 6.86 Å, −113; all at 2.77 Å, all at 6.81 Å and none at 6.86 Å, −113; all at 2.77 Å, all at 6.81 Å and all at 6.86 Å, −113; parallel (1.5 μB on Mo), 0. With each relaxed and with the full k-points, this state lies 127 meV per Mo below parallel spins. The list leaves out further states, from −113 up.", "Band gap (r²SCAN): 2.06 eV, direct. That is in the zone of the magnetic cell, which is twice as large as the crystal's primitive cell and folds its bands."]}, "run_times": {"this_calculation": ["r²SCAN single point, 22 runs (16 atoms): from 8 s (30 k-points, light settings) to 25 s (36 k-points, spin-polarised, light settings) on 4 vCPUs (AMD EPYC), summing to 5.8 min.", "r²SCAN single point, 36 runs (spin-polarised): from 6 s (32 atoms, 15 k-points, light settings) to 27 s (32 atoms, 12 k-points, light settings) on 16 vCPUs, summing to 7.9 min.", "r²SCAN relaxation, 28 runs: from 8 s (16 atoms, 80 k-points, 2 steps) to 3.1 min (32 atoms, 40 k-points, spin-polarised, 2 steps) on 16 vCPUs, summing to 16 min.", "r²SCAN single point (16 atoms, 24 k-points, spin-polarised, light settings): 51 s on 4 vCPUs (AMD EPYC).", "r²SCAN single point with band energies, 2 runs (32 atoms, 40 k-points, spin-polarised): 24 s (bands at 19 k-points) and 68 s (bands at 40 k-points) on 16 vCPUs.", "Together these used 7.3 vCPU-hours."]}}